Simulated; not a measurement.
{"formula": "TlNBr", "space_group": "P2_1/c", "property": "refractive index and optical absorption", "method": {"name": "r²SCAN+rVV10 by independent particles, moved to HSE06's gap, without excitons, local fields, phonons or spin–orbit coupling", "program": "dft", "known_error": "In our tests on 54 crystals with direct gaps over 1.2 eV, it missed the refractive index measured below the gap by 3% on average, while Abbe numbers were about a quarter too high, and absorption near the edge was often only half the measured."}, "notes": ["Local fields would lower the index and the absorption most for light polarised perpendicular to its layers. In our tests on four layered semiconductors, that index less the one within the layers was 0.2 to 0.6 too high, so a large birefringence may be half the real one, and a small one many times too small or of the wrong sign. If p, d or f levels of Tl form a band edge, spin–orbit coupling mixes them, which can shrink the spread between polarisations.", "The onsets share the error of HSE06's gap. In our tests on ten halides of Tl or Pb, HSE06 without spin–orbit coupling missed the measured gap by 0.3 eV on average, either way.", "In our tests on five halides of Tl or Pb, HSE06's gap with the coupling was 0.4 to 1.0 eV narrower than the measured one.", "Coordinates of k are in the reciprocal axes of the conventional cell.", "The remaining notes are on the crystal's structure and ground state.", "Without spin–orbit coupling, the gap in r²SCAN+rVV10 of a halide of Tl or Pb is typically about 10% too narrow.", "With spin–orbit coupling a gap in r²SCAN+rVV10 is usually too narrow, so it needn't be nearer the real one than the gap without."], "caution": "Some of these results are doubtful; see the notes after them.", "structure": {"cell": {"a": 9.826, "b": 4.48, "c": 9.258, "beta": 75.24}, "sites": [["Tl", "4e", 0.1895, 0.2508, 0.3242], ["N", "4e", 0.5056, 0.0486, 0.9446], ["Br", "4e", 0.1338, 0.7479, 0.0888]], "relaxed_in": "r²SCAN+rVV10", "starting_structure": "a calculated one from the Alexandria database"}, "values": {"refractive_index_at_long_wavelengths": 1.94, "electronic_permittivity": 3.77, "refractive_index_at_589_nm": 2.02, "refractive_index_at_589_nm_by_polarisation": {"perpendicular to the bc plane": 1.92, "along b": 2.05, "along c": 2.1}, "birefringence_at_long_wavelengths": 0.152, "birefringence_at_589_nm": 0.182, "abbe_number": 16, "onset_of_direct_absorption_at_1_per_μm_eV": 3.81, "onset_above_band_gap_eV": 0.07, "onset_of_direct_absorption_at_10_per_μm_eV": 4.14, "direct_absorption_at_589_nm_per_μm": 0, "efficiency_of_an_ideal_solar_cell_0.5_μm_thick_by_direct_absorption_percent": 0.2}, "ground_state": {"method": "r²SCAN+rVV10", "program": "dft", "energy_above_hull_meV_per_atom": 60, "magnetic_order": "none"}, "notes_on_the_results": {"notes": ["Every transition is moved up by 0.56 eV, which makes the least direct gap 3.80 eV, as in HSE06. The band gap in HSE06 is 3.74 eV, and without phonons nothing is absorbed between the two.", "The transition across r²SCAN+rVV10's least direct gap, at a point near k = (0.5, 0, 0.14), is allowed: its Kane energy 2|p|²/m is 1.15 eV, as a mean over polarisations.", "Some polarisation reaches 1 per μm at 3.80 eV, and at 3.92 eV all of them do, a spread of 0.12 eV. The first polarisation lies at 7° from c and the last nearly perpendicular to the bc plane, 86° apart.", "Up to 11 eV, the mean ε₂, smoothed by 0.1 eV, has 5 peaks, of which the lowest in energy and the most prominent are 4.5 at 5.1 eV, 6.5 at 5.9 eV, 5.6 at 6.8 eV and 5.2 at 10.7 eV.", "Spin–orbit coupling, which is left out, narrows the least direct gap by 0.27 eV, and may move the onsets by as much.", "The remaining notes are on the crystal's structure and ground state.", "The crystal's relaxation moved far from the starting structure."]}, "run_times": {"this_property": ["HSE06 single point with band energies (12 atoms, 18 k-points, bands at 12 k-points): 34 s on 16 vCPUs (Intel Xeon).", "r²SCAN+rVV10 single point with independent-particle optics (12 atoms, 48 k-points, 119 bands, k·p interpolation between the k-points): 77 s on 4 vCPUs (Intel Xeon).", "r²SCAN+rVV10 single point with independent-particle optics (12 atoms, 48 k-points, 1 k-point for the optics, 28 empty bands): 38 s on 4 vCPUs (Intel Xeon).", "Together these used 17 vCPU-minutes."]}}